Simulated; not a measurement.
{"material": "amorphous Y₉₀Hf₁₀ oxide", "nominal_atomic_percent": {"Hf": 3.92, "O": 60.78, "Y": 35.29}, "how_its_cells_were_made": "The learned potential PET-MAD-S 1.6 cooled 6 melts of about 102 atoms (starting temperature 3700 to 3900 K) at 83 to 740 K/ps, with its pressure corrected to DFT's, to 45% of their starting temperature, and then to 300 K in a few ps. VASP, in r²SCAN+rVV10 without spin, then relaxed each glass's atoms and volume at 0 K. Springs kept the hot anions from pairing. So fast a quench leaves more disorder than a real glass has, and the composition may really crystallise or unmix.", "cell": "Number 4 of 6. One cell's values scatter about the glass's.", "atoms_in_the_cell": {"Hf": 4, "O": 62, "Y": 36}, "structure": {"method": "A learned potential's quench, last relaxed in r²SCAN+rVV10 by our DFT code.", "cubic_cell_side_angstrom": 11.42, "positions_angstrom": {"Hf": [[1.36, 5.63, 8.67], [6.93, 6.69, 2.23], [4.57, 2.96, 5.13], [7.77, 4.42, 4.52]], "O": [[5.43, 10.41, 9.04], [5.0, 1.62, 9.73], [5.81, 7.76, 8.14], [3.15, 5.0, 2.13], [3.48, 5.52, 8.45], [10.8, 9.78, 1.28], [9.12, 3.78, 5.98], [0.62, 0.99, 6.13], [10.12, 1.44, 0.51], [2.59, 1.17, 8.7], [0.69, 3.55, 1.2], [2.13, 9.43, 9.24], [6.39, 5.05, 8.69], [0.8, 4.34, 7.1], [2.17, 1.06, 2.53], [8.15, 11.1, 9.31], [10.7, 5.94, 9.01], [9.97, 8.87, 3.91], [7.25, 8.38, 3.52], [3.72, 3.5, 11.24], [2.18, 8.6, 1.49], [7.21, 5.88, 5.92], [9.2, 0.78, 5.96], [9.95, 6.48, 6.33], [10.73, 0.91, 9.11], [6.2, 5.05, 3.21], [9.04, 9.13, 6.67], [4.19, 2.83, 7.18], [4.35, 2.73, 3.06], [2.54, 2.47, 5.02], [1.54, 6.75, 10.39], [4.13, 4.92, 5.26], [6.74, 1.25, 7.43], [10.26, 0.64, 3.36], [1.57, 7.03, 4.31], [3.1, 10.52, 6.62], [8.41, 7.3, 9.13], [1.22, 11.33, 11.08], [4.53, 11.26, 0.54], [6.27, 5.66, 0.58], [1.16, 7.04, 7.19], [11.23, 6.67, 1.43], [8.08, 10.99, 0.64], [8.14, 7.71, 0.86], [0.27, 9.61, 6.97], [1.15, 9.94, 4.31], [4.89, 8.14, 10.88], [9.63, 4.72, 0.15], [6.58, 2.85, 4.9], [1.28, 3.89, 9.79], [0.23, 4.04, 3.99], [7.13, 11.4, 3.22], [6.43, 2.0, 1.13], [8.67, 5.98, 3.36], [5.06, 7.6, 2.6], [4.17, 7.73, 5.56], [10.62, 8.93, 9.98], [6.42, 10.11, 6.15], [8.95, 3.22, 3.24], [4.77, 0.86, 5.1], [9.12, 3.34, 8.97], [4.11, 10.3, 3.27]], "Y": [[1.89, 2.56, 7.12], [4.68, 0.55, 7.63], [10.57, 10.53, 5.34], [2.05, 8.65, 5.97], [2.08, 3.2, 2.96], [8.82, 1.46, 8.03], [10.52, 7.99, 7.93], [5.1, 0.74, 2.56], [5.26, 3.93, 1.44], [2.02, 5.01, 0.24], [10.69, 3.1, 10.47], [3.65, 6.36, 3.74], [8.64, 9.53, 2.18], [10.36, 4.76, 2.16], [6.54, 6.79, 10.15], [10.41, 2.34, 4.87], [8.43, 1.45, 1.97], [5.16, 6.08, 6.9], [4.17, 9.14, 1.3], [3.07, 1.27, 10.86], [8.59, 7.63, 5.12], [1.11, 8.91, 11.04], [7.08, 0.68, 5.37], [5.42, 9.19, 4.52], [8.71, 5.14, 7.84], [9.9, 6.8, 10.97], [0.31, 0.37, 1.69], [7.3, 9.46, 8.01], [0.31, 5.64, 5.53], [9.86, 10.94, 10.66], [4.71, 3.72, 9.16], [2.56, 0.19, 4.67], [4.1, 8.75, 9.02], [1.05, 11.1, 8.36], [6.36, 0.26, 10.68], [0.46, 8.32, 2.82]]}}, "density": {"method": "The volume that VASP's r²SCAN+rVV10 gave after the learned potential's quench.", "known_error": "It was 4% from the measured density (root mean square) in 45 oxide glasses and dense films.", "g_per_cm3": 5.47}, "thermal_conductivity": {"method": "Calculated by the harmonic theory of Allen and Feldman, in r²SCAN+rVV10 without spin, by our plane-wave PAW DFT code. That relaxed the cell's atoms again at its volume, to 0.003 eV/Å, and found its force constants by perturbation theory, at 500 eV and Γ. They were interpolated to 4×4×4 wavevectors, with the long-ranged forces of the Born charges. A mode's diffusivity sums its couplings to the others by the heat flux, and we gave that sum's delta function a Gaussian's standard deviation of 0.99 meV, which is four spacings of the lower half of the modes. The modes have Bose–Einstein statistics, and the structure is frozen at every temperature. Anharmonicity, the long free paths of sound waves, any electrons' heat and a film's interfaces are left out.", "known_error": "It usually reads low, and it failed its check on films. For about 55 bulk oxide glasses at room temperature, it gave a median 0.8 of the measured value, and 0.65 to 1.1 for eight in ten. About a quarter of those were measured as diffusivities, which we multiplied by our own heat capacities. For 19 oxide and nitride films the median was 0.8 too, but that range was 0.5 to 1.6, and it predicted the changes between one laboratory's films no better than assuming none. In–Zn and In–Ga–Zn oxides read 0.45 to 0.75, and no oxide of Hf or Zr could be checked. Other temperatures are nearly unchecked, and the cold values can be much lower still, as Si₃N₄'s was at 100 K.", "cautions": ["Some of these results are doubtful; see the notes after them."], "at_300_k_w_per_m_k": 0.921, "along_x_y_and_z_at_300_k_w_per_m_k": [0.903, 0.906, 0.954], "by_temperature_w_per_m_k": {"100 K": 0.515, "150 K": 0.689, "200 K": 0.801, "250 K": 0.873, "300 K": 0.921, "400 K": 0.977, "500 K": 1.01, "600 K": 1.02}, "notes_on_the_results": {"cautions": ["In this cell, the Bragg reflections are near or over our limit for a glass, so there may be some crystalline order."]}}, "dielectric_response": {"method": "Perturbation theory in r²SCAN+rVV10 by our DFT code, on a shifted 2×2×2 mesh, with the ions' part from the harmonic modes at Γ. One soft mode can dominate that part in a cell.", "known_error": "These weren't themselves checked against measurements. In 356 oxide cells both constants were a median 2% above those of a method in VASP, whose static constant erred by about 25% against measured oxides. That one was 1.6 to 1.8 times too high for five of nine films with much La or Zr, and only 0.4 to 0.6 of the four highest measured constants, those of Nb₂O₅, SrTa₂O₆, LaLuO₃ and a bismuth borate.", "electronic_dielectric_constant": 3.91, "static_dielectric_constant": 20.4, "mean_born_charges_e": {"Hf": 4.79, "O": -2.45, "Y": 3.68}}, "notes_on_the_results": {"remarks": ["2 of the 6 melts showed Bragg peaks at first, and ended amorphous only when cooled again, faster."]}, "run_times": ["r²SCAN+rVV10 relaxation, perturbation theory with a field and Allen–Feldman sums in our DFT code (102 atoms): 716 s on 16 vCPUs (AMD EPYC)."]}